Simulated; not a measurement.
{"formula": "NaCa2ReN4", "space_group": "Pmn2_1", "property": "spin–orbit splittings at the band edges", "method": {"name": "r²SCAN with spin–orbit coupling", "program": "dft", "known_error": "In our tests on 11 semiconductors with no atom heavier than tellurium, r²SCAN's split-off energies were typically 5% under the measured ones (in Carrier and Wei, arXiv:cond-mat/0403409), while its gaps are usually too narrow, and its spin splittings have had only one test against measurement (Sakano et al., arXiv:1205.3005)."}, "notes": ["The bands, and so the gap, were made self-consistent with spin–orbit coupling, with no atom moved.", "Coordinates of k are in the reciprocal axes of the conventional cell.", "The remaining notes are on the crystal's structure and ground state.", "The gap in r²SCAN is typically 20 to 30% too narrow, by our tests."], "values": {"r²SCAN_gap_without_the_coupling_eV": 3.12, "r²SCAN_gap_with_the_coupling_eV": 3.05, "valence_top_at": "zone-boundary point k = (0.5, 0, 0.5)", "conduction_bottom_at": "zone-boundary point k = (0.5, 0.5, 0.5)", "valence_spin_splitting_meV": 0, "valence_spin_splitting_coefficient_α_eV_Å": "under 0.05", "conduction_spin_splitting_meV": 0, "conduction_spin_splitting_coefficient_α_eV_Å": 0.07}, "structure": {"cell": {"a": 7.893, "b": 6.257, "c": 5.289}, "sites": [["Na", "2a", 0, 0.1695, 0], ["Ca", "4b", 0.2433, 0.3109, 0.4998], ["Re", "2a", 0, 0.8206, 0.4574], ["N", "2a", 0, 0.1015, 0.5473], ["N", "2a", 0, 0.8157, 0.1192], ["N", "4b", 0.1964, 0.6842, 0.5486]], "relaxed_in": "r²SCAN", "starting_structure": "a calculated one from the Alexandria database"}, "ground_state": {"method": "r²SCAN", "program": "dft", "energy_above_hull_meV_per_atom": 0, "magnetic_order": "none"}, "notes_on_the_results": {"notes": ["Without the coupling, neither edge is a threefold level that lies clear of the other bands, so no split-off energy is given.", "Spins at the valence edge: the band's two branches lie within 1 meV of each other. Near the zone-boundary point k = (0.5, 0, 0.5) they have no splitting that is linear in k, or one with a coefficient under 0.05 eV Å. The fit gives about 0.005, which is too small to be resolved here.", "Spins at the conduction edge: the band's two branches lie within 1 meV of each other. Near the zone-boundary point k = (0.5, 0.5, 0.5) they part by 2αk, with a linear coefficient α of 0.07 eV Å along [0 0 1] and next to nothing across it. The two branches carry next to no spin."]}, "run_times": {"this_property": ["r²SCAN+SOC single point with band energies (16 atoms, 36 k-points, with a search for the band edges over many further k-points): 68 s on 16 vCPUs (Intel Xeon)."]}}